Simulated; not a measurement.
{"formula": "Y6Ir5Zn", "space_group": "Immm", "property": "optical response and colour of a metal", "method": {"name": "r²SCAN", "program": "dft", "known_error": "In our tests on 21 metals, its reflectance near 633 nm missed the measured one by 4 percentage points in the median, but by 19 to 28 in copper, TiN and AuAl₂, and in an earlier test by 38 in VN."}, "notes": ["The spectrum is that of independent particles, without local fields or spin–orbit coupling. The free electrons' damping isn't calculated, but taken as 0.1 eV. The transitions between bands are smeared by 0.1 eV, and their lifetimes, which would smooth peaks and dips, are left out.", "A reflectance is a flat surface's at normal incidence, and the colour is that of its mirror reflection in daylight. They and ε are means over polarisations. The film is free-standing and has that mean ε, and the sunlight is AM1.5G. The sphere is far smaller than the wavelength, and a value for a range is a mean over photon energy. The dip is the lowest clear local minimum from 390 to 750 nm, and its place is only rough.", "The lowest plasmon is taken as the first energy at which ε₁ rises through zero with an ε₂ under 2, or under 5 if that zero is sharp. The strongest peak of energy loss can lie far higher. Over 8 eV ε₁ often grazes zero, so the plasmon can be many eV wide, and another zero could have counted. Its energy hasn't been tested against measurement."], "values": {"unscreened_plasma_energy_of_free_electrons_eV": 3.99, "least_unscreened_plasma_energy_over_polarisations_eV": 3.89, "polarisation_of_plasmon_and_onset": "none, as they are those of the mean ε", "lowest_plasmon_eV": 11.07, "interband_onset_eV": null, "reflectance_percent": {"450 nm": 35, "550 nm": 45, "633 nm": 59, "650 nm": 61}, "permittivity_at_633_nm": {"ε1": -6.4, "ε2": 9.6}, "dip_in_reflectance": {"wavelength_nm": 480, "reflectance_percent": 34}, "interband_ε2": {"0.5 eV": 115, "0.75 eV": 74, "1 eV": 43, "1.25 eV": 26, "1.5 eV": 16, "2 eV": 9.0, "3 eV": 9.1, "5 eV": 12}, "plasmonic_quality_−ε1/ε2_at_633_nm": 0.67, "colour_CIELAB": {"L*": 74, "a*": 9, "b*": 13, "C*": 16}, "sunlight_absorbed_by_an_opaque_piece_percent": 38, "daylight_through_a_10_nm_film_percent": 46, "width_of_hyperbolic_range_eV": 0.0, "absorption_of_a_small_sphere_in_water_um2_per_um3": {"400 to 700 nm": 24, "700 to 1350 nm": 4.7}, "mean_interband_ε2_from_800_to_2500_nm": 51}, "structure": {"cell": {"a": 4.87, "b": 6.814, "c": 14.653}, "sites": [["Y", "4g", 0, 0.2442, 0], ["Y", "8l", 0, 0.2527, 0.3309], ["Ir", "2b", 0, 0.5, 0.5], ["Ir", "4i", 0, 0, 0.167], ["Ir", "4j", 0.5, 0, 0.3359], ["Zn", "2c", 0.5, 0.5, 0]], "relaxed_in": "r²SCAN", "starting_structure": "a calculated one from the Alexandria database"}, "ground_state": {"method": "r²SCAN", "program": "dft", "energy_above_hull_meV_per_atom": 49, "magnetic_order": "none"}, "notes_on_the_results": {"notes": ["The free electrons' plasma energy is 3.99 eV (3.9 along a, 4.0 along b and 4.1 along c). The mean ε₁ first rises through zero at 2.41 eV, but with an ε₂ of 7.3 that is too damped to count as a plasmon. The lowest zero that is sharp, or has little loss, is the plasmon at 11.07 eV.", "Up to 8 eV, the mean ε₂ of the transitions between bands has a local peak of 14 at 4.5 eV. It is already over 1 at 0.3 eV, the lowest energy that is looked at, so no onset is given. A clear window, in which it stays under 1 just above the plasmon, is looked for only where the plasmon lies under 5 eV.", "Between 0.5 and 5 eV, a small sphere of it in water absorbs with its most prominent peak at 2.32 eV, where its cross-section for each volume is 30 μm² per μm³ and ε is −1.8 + 7.5i for the polarisation that absorbs most. By 5 eV that cross-section has risen further, to 46. The sphere's plasmon needs ε₁ near −3.5 and a small ε₂.", "From 4.61 eV to 4.72 eV, ε₁ is negative for one polarisation and positive for another, and that is the widest of several such stretches. But to count as hyperbolic it has to be larger in size than ε₂ in both, and no such range is 0.05 eV wide. Within that stretch it comes nearest at 4.64 eV, where ε is 0.18 + 13i along a, −0.22 + 14i along b and −0.24 + 14i along c."]}, "run_times": {"this_property": ["r²SCAN single point with independent-particle optics (12 atoms, 243 k-points, 208 bands, k·p interpolation between the k-points): 5.1 min on 4 vCPUs (Intel Xeon)."]}}